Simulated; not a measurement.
{"formula": "Na2Se", "space_group": "Fm-3m", "property": "the gap and the moments in a hybrid functional", "method": {"name": "a hybrid functional, starting from the crystal as relaxed in r²SCAN+rVV10", "program": "dft", "settings": {"hybrid": "r2SCAN0"}, "run_in": "r²SCAN0", "as_run": ["The DFT code calculated the crystal as relaxed in r²SCAN+rVV10, with no atom moved, in r²SCAN0, which has 25% exact exchange at every range, with the rest of exchange and correlation from r²SCAN."], "in_general": "Bands and any moments are made self-consistent in the hybrid from the ground state's magnetic order, with atoms held and without spin–orbit coupling. The less a crystal screens, the more exact exchange it needs. In our tests against 125 nonmagnetic solids' measured gaps, HSE06 was mostly nearer where PBE0 gave under 5 eV, which averaged 0.5 too wide. PBE0 was nearer above. Beyond 6.5 eV both fell short. The DFT code gives the levels and the moments, and our own scripts find the band edges among them."}, "notes": ["The DFT code calculated the crystal as relaxed in r²SCAN+rVV10, with no atom moved, in r²SCAN0, which has 25% exact exchange at every range, with the rest of exchange and correlation from r²SCAN."], "structure": {"cell": {"a": 6.751}, "sites": [["Na", "8c", 0.25, 0.25, 0.25], ["Se", "4a", 0, 0, 0]], "relaxed_in": "r²SCAN+rVV10", "starting_structure": "a measured one from the Crystallography Open Database"}, "values": {"band_gap_by_r²SCAN0_in_eV": 4.02}, "notes_on_the_results": {"notes": ["Band gap (r²SCAN0): 4.02 eV, direct, at Γ. r²SCAN+rVV10's own gap is 2.63 eV, and direct."]}, "run_times": {"this_calculation": ["r²SCAN0 single point with band energies (3 atoms, 5×5×5 k-mesh, bands at 2 k-points): 4 s on 16 vCPUs (AMD EPYC)."]}}